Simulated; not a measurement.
{"formula": "Ba2Pt4InGe3", "space_group": "P-4m2", "property": "Bader charges", "method": {"name": "r²SCAN, with Bader's analysis of the density", "program": "our DFT code", "known_error": "In our tests on over 100 crystals, our DFT code's and VASP's mean charges of an element differed by 0.01 e in the median, and by about 0.3 e at most, in perchlorates, where our DFT code's match a calculation with all the electrons."}, "notes": ["Sites are numbered by element in the order of the structure's list, and are given only where an element's atoms differ by 0.05 e or more.", "A Bader charge is not an oxidation state: in a salt it's usually smaller, and in an alloy it also counts how the atoms share the space.", "Our own script averages the atoms' charges, and gives any maximum of the density on a bond between two like atoms of a non-metal or metalloid to those atoms.", "Electrons between the atoms, as in an electride, count as an atom's unless the density has a maximum there.", "The values leave out spin–orbit coupling."], "values": {"mean_charges_e": {"Ba": 1.3, "Pt": -1.0, "In": 0.61, "Ge": 0.26}, "charges_of_unlike_sites_e": {"Pt1": -0.81, "Pt2": -0.82, "Pt3": -1.18, "Ge1": 0.1, "Ge2": 0.34}, "mean_basin_volumes_Å3": {"Ba": 23.8, "Pt": 24.6, "In": 18.4, "Ge": 17.2}}, "structure": {"cell": {"a": 4.566, "c": 10.371}, "sites": [["Ba", "2g", 0, 0.5, 0.2457], ["Pt", "1a", 0, 0, 0], ["Pt", "1b", 0.5, 0.5, 0], ["Pt", "2g", 0, 0.5, 0.637], ["In", "1c", 0.5, 0.5, 0.5], ["Ge", "1d", 0, 0, 0.5], ["Ge", "2g", 0, 0.5, 0.8842]], "relaxed_in": "r²SCAN", "starting_structure": "a calculated one from the Alexandria database"}, "ground_state": {"method": "r²SCAN", "program": "our DFT code", "energy_above_hull_meV_per_atom": 67, "magnetic_order": "none"}, "run_times": {"this_property": ["Our DFT code, r²SCAN single point with Bader charges (10 atoms, 432 k-points): 41 s on 4 vCPUs (AMD EPYC)."]}}